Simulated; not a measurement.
{"formula": "ScTa4C5", "space_group": "R-3m", "property": "surface energy and work function", "of": {"face": "(0 0 0 1)", "termination": "half a plane of Sc, with C at 1.42 Å beneath it as cut"}, "method": {"name": "r²SCAN on a slab", "program": "dft", "known_error": "In our r²SCAN tests, work functions were 0.2 eV too low on average and up to 0.7 (37 faces of 16 crystals), and five elements' mean surface energies within 21% of measurement; compounds' are untested."}, "notes": ["The surface stress is rough: in our test on one face of a metal, it went from 0.8 to 1.9 N/m with the mesh and the thickness.", "The cut leaves half of one plane on each side, and a face that ends in a whole plane can have very different values.", "The cut breaks 34.5 Sc–C (2.32 Å), 34.5 Sc–Ta (3.20 Å) and 23.0 Sc–Sc (3.17 Å) bonds per nm², for the two new faces together.", "The slab is bare and stoichiometric. A learned potential (PET-OMat) chose its cut and starting positions, from which r²SCAN relaxed it. A reconstruction may have been missed, and no other thickness was tried.", "The values leave out spin–orbit coupling."], "values": {"surface_energy_J_per_m2": 3.43, "work_function_eV": 2.98, "tensile_surface_stress_averaged_over_directions_N_per_m": 0.6, "outer_atoms_move_out_from_slab_middle_A": {"Sc": -0.23}}, "structure": {"cell": {"a": 3.171, "c": 39.051}, "sites": [["Sc", "3a", 0, 0, 0], ["Ta", "6c", 0, 0, 0.1993], ["Ta", "6c", 0, 0, 0.4007], ["C", "3b", 0, 0, 0.5], ["C", "6c", 0, 0, 0.101], ["C", "6c", 0, 0, 0.297]], "relaxed_in": "r²SCAN", "starting_structure": "a calculated one, made by putting other elements into a structure from the Materials Project or the Crystallography Open Database and relaxing it with the learned potential PET-OMat", "slab": {"atoms": 20, "thickness_A": 13.0, "surface_cell": {"a": 3.17, "b": 5.49, "gamma": 90.0}}}, "ground_state": {"method": "r²SCAN", "program": "dft", "energy_above_hull_meV_per_atom": 34, "magnetic_order": "none"}, "notes_on_the_results": {"notes": ["The remaining notes are on the crystal's structure and ground state.", "Another structure of this formula, one from our own calculations in space group I4/m, lies 33 meV per atom below the crystal."]}, "run_times": {"this_property": ["The learned potential PET-OMat, first guess at the structure, which DFT may not use (10 atoms): 6 s on 4 vCPUs (AMD EPYC).", "The learned potential PET-OMat, screening and relaxations of candidate slabs, 3 runs (at most 112 atoms): from 25 s (1 face) to 2.8 min (14 faces) on 16 vCPUs (AMD EPYC), summing to 4.4 min.", "r²SCAN relaxation in a fixed cell (50 atoms, 36 k-points, cell with vacuum, 7 steps): 6 s on one H100 GPU.", "r²SCAN relaxation in a fixed cell, 2 runs (cell with vacuum): 22 s (20 atoms, 84 k-points, 5 steps) and 2.0 min (40 atoms, 36 k-points, 7 steps) on 16 vCPUs (Intel Xeon).", "r²SCAN single point, 5 runs: from 27 s (20 atoms, 180 k-points, cell with vacuum) to 2.5 min (40 atoms, 90 k-points, cell with vacuum) on 16 vCPUs (Intel Xeon), summing to 5.7 min.", "r²SCAN single point (10 atoms, 2,088 k-points): 4 s on one H100 GPU.", "Together these used 3.3 vCPU-hours and 10 s of an H100.", "These runs were for 3 cuts of its faces together."]}}